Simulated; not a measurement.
{"formula": "Nb2FePtSn2", "space_group": "I-42d", "property": "lattice thermal conductivity", "of": {"temperature_K": 300}, "method": {"name": "the phonons' Boltzmann equation with three-phonon, four-phonon and isotope scattering, and wave-like tunnelling between branches, on forces from r²SCAN", "program": "The DFT code, phono3py 4.13 and FourPhonon 1.3, with our own scripts for the force constants", "known_error": "In our test of r²SCAN near 300 K on 44 crystals that are bonded in three dimensions, it lay typically 13% above single crystals' measured values and 50% above polycrystals', and one in ten was off by a factor of 2."}, "notes": ["The crystal is taken as perfectly ordered, and any mixing of its elements on one kind of site, as in a solid solution, would usually lower the conductivity, and greatly if their masses differ widely.", "The conductivity is a mean over directions, for the perfect lattice as it is at 0 K, whether or not that survives to this temperature.", "The force constants were fitted to the forces in 118 randomly displaced supercells, with Born charges found by perturbation theory with r²SCAN.", "The strongest bonds set the cubic forces' share, which says little of a loosely held atom.", "The carriers' medians are weighted by the heat that each mode carries, and that of the free path needn't be the product of the other two. These medians follow whichever modes still carry the heat, so more scattering can raise them.", "Branches are counted from the lowest at each wavevector.", "The phonons' mesh has 810 wavevectors, and a listed mode's share of the heat is that of all its equivalent wavevectors together. The modes nearest Γ also stand for the longer waves that the mesh misses, so their shares, and those of the lowest frequencies, depend on the mesh.", "Tunnelling between branches is in the conductivity, and is left out of the shares of the heat and of the medians.", "Wavevectors q are in the reciprocal axes of the conventional cell.", "The values leave out spin–orbit coupling.", "The remaining notes are on the crystal's structure and ground state.", "In an intermetallic compound, boride, carbide or silicide of a transition metal, the gap in r²SCAN can be too wide as well as too narrow."], "values": {"conductivity_W_per_m_K": 9.6, "conductivity_by_axis_W_per_m_K": {"a": 9.8, "b": 9.8, "c": 9.1}, "isotopically_pure_conductivity_W_per_m_K": 9.7, "conductivity_in_100_nm_grains_W_per_m_K": 5.3, "conductivity_by_axis_within_one_100_nm_grain_W_per_m_K": {"a": 5.5, "b": 5.5, "c": 5.0}, "frequency_below_which_heat_is_carried_in_100_nm_grains_cm-1": {"50%": 72, "90%": 192}, "percent_of_heat_by_the_lowest_three_branches_in_100_nm_grains": 63, "lattice_thermal_diffusivity_mm2_per_s": 4.7, "isochoric_heat_capacity_MJ_per_m3_K": 2.05, "heat_carriers": {"median_free_path_nm": 82, "median_speed_km_per_s": 2.5, "median_lifetime_ps": 25, "percent_of_heat_capacity_that_carries_half_the_heat": 0.96}, "frequency_below_which_heat_is_carried_cm-1": {"50%": 55, "90%": 159}, "percent_of_heat_by_frequency_cm-1": {"0 to 20": 6, "20 to 40": 25, "40 to 60": 24, "60 to 80": 19, "80 to 100": 8, "100 to 120": 2, "120 to 140": 4, "140 to 160": 3, "160 to 180": 2, "180 to 200": 3, "over 200": 5}, "percent_of_heat_by_branch": {"1": 23, "2": 27, "3": 28, "4": 2, "5": 1, "6": 1, "7 to 36": 18}, "modes_that_carry_the_most_heat": [{"branch": 3, "at": "q = (1/9, 0, 0)", "equivalent_wavevectors": 4, "frequency_cm-1": 32, "speed_km_per_s": 5.2, "lifetime_ps": 110, "percent_of_heat": 5.3}, {"branch": 3, "at": "q = (1/9, 0, 1/5)", "equivalent_wavevectors": 8, "frequency_cm-1": 42, "speed_km_per_s": 5.0, "lifetime_ps": 60, "percent_of_heat": 4.5}, {"branch": 3, "at": "q = (1/9, 1/9, 1/5)", "equivalent_wavevectors": 8, "frequency_cm-1": 52, "speed_km_per_s": 4.8, "lifetime_ps": 38, "percent_of_heat": 2.4}, {"branch": 3, "at": "q = (0, 0, 1/5)", "equivalent_wavevectors": 2, "frequency_cm-1": 29, "speed_km_per_s": 5.2, "lifetime_ps": 110, "percent_of_heat": 2.4}, {"branch": 2, "at": "q = (1/9, 0, 1/5)", "equivalent_wavevectors": 8, "frequency_cm-1": 24, "speed_km_per_s": 2.8, "lifetime_ps": 94, "percent_of_heat": 2.3}, {"branch": 1, "at": "q = (1/9, 0, 1/5)", "equivalent_wavevectors": 8, "frequency_cm-1": 22, "speed_km_per_s": 2.7, "lifetime_ps": 98, "percent_of_heat": 2.1}, {"branch": 1, "at": "q = (1/9, 0, 0)", "equivalent_wavevectors": 4, "frequency_cm-1": 15, "speed_km_per_s": 2.5, "lifetime_ps": 170, "percent_of_heat": 2.0}, {"branch": 2, "at": "q = (1/9, 0, 0)", "equivalent_wavevectors": 4, "frequency_cm-1": 17, "speed_km_per_s": 2.6, "lifetime_ps": 150, "percent_of_heat": 2.0}], "heat_capacity_weighted_anharmonic_linewidth_percent_of_frequency": 0.6, "cubic_forces_at_classical_thermal_displacements_percent_of_harmonic": 12, "four_phonon_percent_of_heat_carrying_phonons_scattering": 3, "tunnelling_percent_of_conductivity": 2}, "structure": {"cell": {"a": 6.118, "c": 12.12}, "sites": [["Nb", "8d", 0.2327, 0.25, 0.125], ["Fe", "4a", 0, 0, 0], ["Pt", "4b", 0, 0, 0.5], ["Sn", "8d", 0.7611, 0.25, 0.125]], "relaxed_in": "r²SCAN", "starting_structure": "a calculated one from the Open Quantum Materials Database"}, "ground_state": {"method": "r²SCAN", "program": "dft", "energy_above_hull_meV_per_atom": 0, "magnetic_order": "none"}, "notes_on_the_results": {"notes": ["The conductivity would be 3% higher without four-phonon scattering, and unchanged in the relaxation-time approximation.", "Our own correction for the longest sound waves, which phono3py's mesh samples poorly, gives 12% of the conductivity.", "The grains' walls are taken to scatter every phonon. The conductivity in grains includes 0.20 W/(m K) of tunnelling, which was calculated again with the walls' scattering added to the modes' widths. The values by axis within one grain include tunnelling.", "By the fitted force constants, the lowest optical mode at Γ is 97 cm⁻¹, moving the atoms mostly perpendicular to c, with 45% of its kinetic energy on Sn, 35% on Pt and 14% on Nb; and the lowest mode of the waves that double the cell, at the zone-boundary point q = (0, 0, 1), is 59 cm⁻¹, moving the atoms mostly perpendicular to c, with 40% of its kinetic energy on Sn, 27% on Nb and 26% on Pt. A mode can be low because its atoms are heavy, so these shares needn't show which atom is held most loosely.", "A separate calculation of its harmonic spectrum, by frozen waves, found no imaginary mode at its own wavevectors."]}, "run_times": {"this_property": ["Drawing of randomly displaced supercells: 2 s on 4 vCPUs (AMD EPYC).", "r²SCAN single point, 112 runs: from 11 s (36 atoms, 12 k-points) to 71 s (60 atoms, 9 k-points) on 16 vCPUs, summing to 41 min.", "r²SCAN single point, 10 runs (36 atoms, 9 k-points): 32 to 62 s each on 4 vCPUs (AMD EPYC), summing to 7.8 min.", "r²SCAN DFPT permittivity and Born charges with their ground state (12 atoms, 5×5×5 k-mesh, 7×7×7 k-mesh for the density and further k-points of its own for the field's response): 69 s on 16 vCPUs (AMD EPYC).", "phono3py and FourPhonon, phonon Boltzmann transport with three-phonon scattering and randomly sampled four-phonon processes, after a fit of force constants to given forces (12 atoms, 810 three-phonon q-points): 5.2 min on 16 vCPUs (AMD EPYC).", "Together these used 13 vCPU-hours."]}}